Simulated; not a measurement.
{"formula": "SeF", "space_group": "P1", "property": "Raman spectrum", "method": {"name": "harmonic modes at Γ, from force constants by displacements in r²SCAN+rVV10, and Born charges and Raman tensors by perturbation theory in r²SCAN, with Placzek's formula for a powder's areas at 532 nm and 300 K, off resonance", "program": "The DFT code, with our own scripts for the modes, their symmetries and their areas", "known_error": "In our tests on 40 insulators, half of 110 measured Raman lines were met within 1.4%, and nine in ten within 7%; the line of largest area was the one that is measured strongest in 8 of 10 crystals (whose spectra we took from memory), and no efficiency was set against a measured one."}, "notes": ["Strongest means of largest area. Widths aren't calculated, and a narrow line may stand taller.", "Only a few kinds of bond are examined in naming a mode's motion, so it may also stretch others.", "Stability away from Γ wasn't calculated.", "The remaining notes are on the crystal's structure and ground state.", "The gap of a halide in r²SCAN+rVV10 is typically 25 to 35% too narrow, by our tests."], "caution": "Some of these results are doubtful; see the notes after them.", "structure": {"cell": {"a": 4.874, "b": 4.861, "c": 7.541, "alpha": 100.57, "beta": 103.21, "gamma": 105.19}, "sites": [["Se", "1a", 0, 0, 0], ["Se", "1a", 0.0069, 0.6572, 0.6195], ["Se", "1a", 0.3664, 0.8581, 0.189], ["Se", "1a", 0.5623, 0.6185, -0.0212], ["F", "1a", 0.131, 0.9684, 0.5235], ["F", "1a", 0.6583, 0.6945, 0.5509], ["F", "1a", 0.8182, 0.3326, 0.6877], ["F", "1a", 0.9585, 0.4286, 0.4031]], "relaxed_in": "r²SCAN+rVV10", "starting_structure": "a calculated one from the Alexandria database"}, "values": {"lines_allowed_by_symmetry": 21, "strongest_line_cm-1": 231, "strongest_line_percent_of_area": 40, "strongest_line_efficiency_1e-9_per_cm_per_sr": 6300, "total_efficiency_1e-9_per_cm_per_sr": 16000, "lines": [{"frequency_cm-1": 30, "symmetry": "A", "area_percent_of_strongest": null, "kinetic_energy_and_motion": "Se 74%, F 26%"}, {"frequency_cm-1": 53, "symmetry": "A", "area_percent_of_strongest": 2, "kinetic_energy_and_motion": "Se 60%, F 40%"}, {"frequency_cm-1": 58, "symmetry": "A", "area_percent_of_strongest": 6, "kinetic_energy_and_motion": "Se 63%, F 37%"}, {"frequency_cm-1": 71, "symmetry": "A", "area_percent_of_strongest": 3, "kinetic_energy_and_motion": "F 70%, Se 30%; turns SeF₄ groups"}, {"frequency_cm-1": 85, "symmetry": "A", "area_percent_of_strongest": 4, "kinetic_energy_and_motion": "Se 56%, F 44%"}, {"frequency_cm-1": 109, "symmetry": "A", "area_percent_of_strongest": 5, "kinetic_energy_and_motion": "F 54%, Se 46%; turns SeF₄ groups"}, {"frequency_cm-1": 112, "symmetry": "A", "area_percent_of_strongest": 5, "kinetic_energy_and_motion": "F 71%, Se 29%; turns SeF₄ groups"}, {"frequency_cm-1": 128, "symmetry": "A", "area_percent_of_strongest": 6, "kinetic_energy_and_motion": "Se 77%, F 23%"}, {"frequency_cm-1": 146, "symmetry": "A", "area_percent_of_strongest": 7, "kinetic_energy_and_motion": "Se 77%, F 23%"}, {"frequency_cm-1": 200, "symmetry": "A", "area_percent_of_strongest": 1, "kinetic_energy_and_motion": "F 91%; bends SeF₄ groups"}, {"frequency_cm-1": 231, "symmetry": "A", "area_percent_of_strongest": 100, "kinetic_energy_and_motion": "Se 55%, F 45%; bends SeF₄ groups"}, {"frequency_cm-1": 233, "symmetry": "A", "area_percent_of_strongest": 70, "kinetic_energy_and_motion": "Se 71%, F 29%; stretches Se–Se"}, {"frequency_cm-1": 250, "symmetry": "A", "area_percent_of_strongest": 18, "kinetic_energy_and_motion": "Se 99%; stretches Se–Se"}, {"frequency_cm-1": 282, "symmetry": "A", "area_percent_of_strongest": 6, "kinetic_energy_and_motion": "Se 99%; stretches Se–Se"}, {"frequency_cm-1": 323, "symmetry": "A", "area_percent_of_strongest": "<1", "kinetic_energy_and_motion": "F 98%; bends SeF₄ groups"}, {"frequency_cm-1": 333, "symmetry": "A", "area_percent_of_strongest": "<1", "kinetic_energy_and_motion": "F 73%, Se 27%; bends SeF₄ groups"}, {"frequency_cm-1": 371, "symmetry": "A", "area_percent_of_strongest": "<1", "kinetic_energy_and_motion": "F 88%; bends SeF₄ groups"}, {"frequency_cm-1": 489, "symmetry": "A", "area_percent_of_strongest": "<1", "kinetic_energy_and_motion": "F 70%, Se 30%; stretches Se–F antisymmetrically"}, {"frequency_cm-1": 515, "symmetry": "A", "area_percent_of_strongest": "<1", "kinetic_energy_and_motion": "F 98%; stretches Se–F antisymmetrically"}, {"frequency_cm-1": 620, "symmetry": "A", "area_percent_of_strongest": 4, "kinetic_energy_and_motion": "F 80%, Se 20%; stretches Se–F antisymmetrically"}, {"frequency_cm-1": 650, "symmetry": "A", "area_percent_of_strongest": 10, "kinetic_energy_and_motion": "F 82%, Se 18%; stretches Se–F"}], "optical_modes_by_where_symmetry_allows_them": {"Raman and infrared": "21A"}, "mean_electronic_permittivity": 4.55}, "ground_state": {"method": "r²SCAN+rVV10", "program": "dft", "energy_above_hull_meV_per_atom": 40, "magnetic_order": "none"}, "notes_on_the_results": {"notes": ["Its lines under 50 cm⁻¹ aren't counted among the strongest, in the shares or in the efficiencies. They lie close to the laser's own line, and their areas go nearly as the inverse square of an unsure frequency. As calculated, and in percent of the strongest line above 50 cm⁻¹, the area is 16 at 30 cm⁻¹.", "The line at 233 cm⁻¹ is 70% as strong as the strongest, so the calculation's error could make them change places.", "In the vibration at 231 cm⁻¹, with the largest move of an atom taken as 0.1 Å, the first-order changes of length include −0.04 to +0.09 Å for Se–Se (2.32 to 2.38 Å long, and changing most at 2.38).", "For the three strongest lines above 50 cm⁻¹, the sites with at least 15% of the kinetic energy are: F1 (20%), Se1 (20%), F3 (19%), Se4 (18%) and Se2 (15%) in the A line at 231 cm⁻¹; Se1 (34%) and Se4 (25%) in the A line at 233 cm⁻¹; Se3 (54%), Se1 (27%) and Se4 (18%) in the A line at 250 cm⁻¹. An element's sites are numbered in the structure's order.", "With a least direct gap of only 1.50 eV in r²SCAN+rVV10, the Raman strengths are rough, and in our test a gap of 1.2 eV gave ZnO the wrong strongest line. They grow fast as a gap narrows, so any error in the gap shows in them, and a laser of 2.33 eV that is near the real gap, or above it, gives other strengths, by resonance.", "Polar modes are given at their transverse frequencies, with only the Raman area that is scattered within about 15 cm⁻¹ of those. Their longitudinal and oblique waves scatter at other frequencies, up to 687 cm⁻¹, and are left out of the lines, the total and the shares.", "The remaining notes are on the crystal's structure and ground state.", "Another structure of this formula, one from Alexandria in space group P1 too but with its atoms arranged differently, lies 7 meV per atom below the crystal."]}, "run_times": {"this_property": ["r²SCAN+rVV10 finite-difference Γ-point phonons with their ground state (8 atoms, 160 k-points): 4.5 min on 16 vCPUs (Intel Xeon).", "r²SCAN DFPT permittivity and Born charges with their ground state (8 atoms, 160 k-points, further k-points of its own for the field's response): 99 s on 16 vCPUs (Intel Xeon).", "r²SCAN DFPT Raman tensors and χ⁽²⁾ with their ground state (8 atoms, 75 k-points, 486-point k-mesh for the density and further k-points of its own for the field's response): 22 min on 16 vCPUs (Intel Xeon).", "Together these used 7.6 vCPU-hours."]}}